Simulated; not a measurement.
{"formula": "Cs5TlCl6", "space_group": "C2/m", "property": "effective masses", "method": {"name": "r²SCAN+rVV10 without spin–orbit coupling or phonons, as the bare bands' conductivity masses, averaged over each edge's carriers at 300 K", "program": "The DFT code and BoltzTraP2 26.3.1"}, "notes": ["A carrier's mass is the harmonic mean over directions.", "The distance to the next band is the least at one k-point, among the states within 0.1 eV of the edge.", "Spin–orbit coupling on its heavy atoms can change the masses markedly.", "Values are capped at 50 mₑ. A heavier mass is only rough, and the interpolation's noise can make it far too light.", "Coordinates of k are in the reciprocal axes of the conventional cell.", "The remaining notes are on the crystal's structure and ground state.", "Without spin–orbit coupling, the gap in r²SCAN+rVV10 of a halide of Tl or Pb is typically about 10% too narrow.", "With spin–orbit coupling a gap in r²SCAN+rVV10 is usually too narrow, so it needn't be nearer the real one than the gap without."], "caution": "Some of these results are doubtful; see the notes after them.", "structure": {"cell": {"a": 8.364, "b": 14.477, "c": 8.352, "beta": 109.53}, "sites": [["Cs", "2a", 0, 0, 0], ["Cs", "4g", 0, 0.3303, 0], ["Cs", "4h", 0, 0.1657, 0.5], ["Tl", "2d", 0, 0.5, 0.5], ["Cl", "4i", 0.2633, 0, 0.7444], ["Cl", "8j", 0.2394, 0.3406, 0.7409]], "relaxed_in": "r²SCAN+rVV10", "starting_structure": "a calculated one from the Alexandria database"}, "values": {"electron_mass_mₑ": 2.1, "electron_masses_by_direction_mₑ": {"at 14° from a": 1.6, "along b": 1.9, "at 14° from the normal to the ab plane": 3.4}, "electron_density_of_states_mass_mₑ": 2.2, "effective_density_of_conduction_states_at_300_K_per_cm3": 8.3e+19, "conduction_bottom_at": "zone-boundary point k = (0, 0, 0.5)", "distance_to_the_next_conduction_band_eV": 0.08, "hole_mass_mₑ": 7.9, "hole_masses_by_direction_mₑ": {"along [10−1]": 3.1, "along [101]": 22, "along b": "over 50"}, "hole_density_of_states_mass_mₑ": 12, "effective_density_of_valence_states_at_300_K_per_cm3": 1e+21, "valence_top_at": "zone-boundary point k = (0, 0, 0.5)", "distance_to_the_next_valence_band_eV": 0.6}, "ground_state": {"method": "r²SCAN+rVV10", "program": "dft", "energy_above_hull_meV_per_atom": 44, "magnetic_order": "none"}, "notes_on_the_results": {"notes": ["Holes, whose edge lies at the zone-boundary point k = (0, 0, 0.5): 3.09 mₑ along [10−1], 21.8 along [101] and 83 along b, with a harmonic mean of 7.87. Their density-of-states mass, with all bands and valleys, is 11.7 mₑ. At the edge's own wavevector, the next band lies 0.72 eV lower. Among the states within 0.1 eV of the edge, that vertical distance falls to about 0.60 eV."], "on_the_method": {"known_error": "We have no test on bands as narrow as its holes', whose masses depend strongly on the functional, and whose real carriers often hop as small polarons."}}, "run_times": {"this_property": ["r²SCAN+rVV10 single point with band energies, 5 runs (12 atoms, 3×3×3 k-mesh): from 5 s (bands at 39 k-points) to 37 s (bands at 320 k-points) on 16 vCPUs, summing to 1.9 min.", "BoltzTraP2, band interpolation and Boltzmann transport (12 atoms, 5 bands, 443 irreducible k-points): 5 s on 4 vCPUs (AMD EPYC).", "Together these used 31 vCPU-minutes."]}}